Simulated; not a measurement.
{"formula": "Ca2Ag2Zn3", "space_group": "C2/m", "property": "orbital make-up of the electronic states", "method": {"name": "r²SCAN, with Löwdin's projections of the states", "program": "our DFT code", "known_error": "In our tests on 61 crystals, our DFT code and VASP agreed within 0.05 eV on a centre and 1 point on a share nine times in ten, but another choice of orbitals often changes a share by 10 to 60% of itself, and typically moves a centre by 0.1 eV, or by 0.3 for an early metal's d and 0.7 for a metal's p."}, "notes": ["Our DFT code projects the states on free atoms' orbitals, made orthogonal by Löwdin's method, and our own script averages over energy, so counts and shares are approximate.", "A shell's centre is the mean energy of the middle 80% of its filled states, over all its element's atoms, and its marks are the means around their 10% and 90% points. Its count includes its share of the bonds, so a formally empty shell has one too.", "In our tests against measurement (in arXiv:1505.05245 and arXiv:2007.11150), r²SCAN put the d states of Zn and Cd 1.6 to 3.2 eV too high.", "Energies are from the Fermi level, and states are counted down to −12 eV, or −17 for Zn 3d. A shell may have gaps between its marks, so its centre is a mean and needn't be a level. Weight in a distant band can pull a mark far out, and the centre too.", "Densities of states are of both spins, and are converged to about 5%, except beside narrow peaks and in dips. Those at the Fermi level are averaged over about 0.1 eV, so beside a steep edge they take in its tail.", "The empty d shell of Ca is projected on for the shares, and not for the counts.", "The d shell of Ca is wide enough to take in part of the neighbours' states, so its weight at the Fermi level can be too high."], "caution": "Some of these results are doubtful; see the notes after them.", "structure": {"cell": {"a": 10.219, "b": 4.566, "c": 6.701, "beta": 112.92}, "sites": [["Ca", "4i", 0.3449, 0, 0.2413], ["Ag", "4i", 0.3669, 0, 0.7758], ["Zn", "2a", 0, 0, 0], ["Zn", "4i", 0.1, 0, 0.4199]], "relaxed_in": "r²SCAN", "starting_structure": "a calculated one from the Alexandria database"}, "values": {"filled_shells": {"Ag 4d": {"electrons_per_atom": 9.9, "centre_eV": -5.21, "lower_mark_eV": -6.0, "upper_mark_eV": -4.7}, "Zn 3d": {"electrons_per_atom": 10.0, "centre_eV": -7.44, "lower_mark_eV": -7.8, "upper_mark_eV": -7.0}}, "states_at_the_fermi_level_per_eV_per_atom": 0.45, "mean_states_per_eV_per_atom_in_ranges_from_the_fermi_level": {"−1.5 to 0 eV": 0.37, "−0.3 to 0 eV": 0.46, "0 to 0.3 eV": 0.46, "0 to 1.5 eV": 0.48}, "shares_at_the_fermi_level_percent": {"Ca 3d": 35, "Ag 4d": 2, "Zn 3d": 1, "the rest": 62}, "states_at_the_fermi_level_per_eV_per_atom_of_its_element": {"Ca 3d": 0.55, "Ag 4d": 0.031, "Zn 3d": 0.006}}, "ground_state": {"method": "r²SCAN", "program": "our DFT code", "energy_above_hull_meV_per_atom": 31, "magnetic_order": "none"}, "notes_on_the_results": {"notes": ["Within 1.5 eV of the Fermi level the density of states, per eV and atom and averaged over about 0.1 eV, is highest (0.59) at +1.05 eV. Within 1.5 eV of the Fermi level it is lowest (0.27) at −1.00 eV.", "The rest of the states lies in shells that aren't named, such as most elements' outer s, or in no orbital, as between the atoms. At the Fermi level it is so large that the named shells are a poor description. Most metals' empty p shells aren't projected on, so their neighbours' counts and shares take in part of that weight."]}, "run_times": {"this_property": ["Our DFT code, r²SCAN single point with density of states, 2 runs (7 atoms, 486 k-points, 2,816-point k-mesh for the density of states): 22 to 33 s each on 16 vCPUs (AMD EPYC).", "Of these, the runs added for the analysis of the shells (methods run: r²SCAN) used 8.8 vCPU-minutes.", "Of these, the runs added for the analysis of the Fermi level (methods run: r²SCAN) used 5.9 vCPU-minutes.", "A calculation may also rest on runs that weren't added for it."]}}